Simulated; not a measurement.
{"formula": "Cs2CO3", "space_group": "P6_3/mmc", "property": "phonon spectrum", "method": {"name": "harmonic phonons by finite displacements in r²SCAN", "program": "Our DFT code for the forces and phonopy 4.13 for the interpolation, with our own scripts for the force constants and sums", "known_error": "In our tests of r²SCAN, 11 of 136 crystals with a measured structure had an imaginary mode, and in 7 crystals whose lowest mode was at 20i to 73i cm⁻¹, VASP's lay within 9 cm⁻¹ of it."}, "notes": ["The force constants are from frozen waves at 8 distinct wavevectors, on a superlattice that is at least 15 Å across.", "The LO–TO splitting is from Born charges and ε∞ found by perturbation theory in our DFT code with r²SCAN.", "The optical frequencies at Γ are without the shift of the longitudinal modes.", "The zone's boundary is listed only where a wave doubles the cell.", "The dispersion's lines are in the reciprocal axes of the conventional cell, and run from Γ up to the wave that doubles the primitive cell. A point with * is interpolated, which is least sure for the lowest branches, and can make a real mode imaginary. At ζ = 0 the longitudinal modes have their shift for that direction. A mode with * that lies below the lowest calculated one may be the interpolation's own error.", "A negative frequency is an imaginary one.", "The remaining notes are on the crystal's structure and ground state.", "The gap in r²SCAN is typically 20 to 30% too narrow, by our tests."], "caution": "Some of these results are doubtful; see the notes after them.", "structure": {"cell": {"a": 6.298, "c": 7.525}, "sites": [["Cs", "2a", 0, 0, 0], ["Cs", "2c", "1/3", "2/3", 0.25], ["C", "2d", "1/3", "2/3", 0.75], ["O", "6h", 0.7852, 0.5704, 0.25]], "relaxed_in": "r²SCAN", "starting_structure": "a calculated one from the Materials Cloud three-dimensional crystals database, as copied in the data set Massive Atomic Diversity"}, "values": {"has_imaginary_modes": true, "most_imaginary_frequency_cm-1": -39, "most_imaginary_at": "M", "highest_frequency_cm-1": 1471, "optical_frequencies_at_gamma_cm-1": [-16, 5, 18, 18, 57, 57, 77, 77, 83, 83, 87, 87, 98, 108, 120, 123, 127, 127, 127, 127, 150, 678, 678, 680, 680, 858, 860, 1062, 1063, 1390, 1390, 1394, 1394], "highest_longitudinal_frequency_at_gamma_cm-1": 1471, "frequencies_at_zone_boundary_cm-1": {"M": [-39, -33, -9, 42, 48, 57, 58, 58, 62, 69, 74, 86, 87, 91, 93, 97, 105, 126, 128, 133, 134, 146, 148, 170, 680, 680, 683, 684, 859, 860, 1062, 1063, 1386, 1390, 1395, 1466], "A": [-25, -25, -25, -25, 18, 18, 72, 72, 72, 72, 73, 73, 86, 86, 86, 86, 121, 121, 127, 127, 127, 127, 164, 164, 679, 679, 679, 679, 861, 861, 1062, 1062, 1392, 1392, 1392, 1392], "L": [-12, -12, 32, 32, 54, 54, 61, 61, 62, 62, 77, 77, 86, 86, 100, 100, 122, 122, 127, 127, 134, 134, 161, 161, 680, 680, 683, 683, 860, 860, 1062, 1062, 1388, 1388, 1424, 1424]}, "dispersion_cm-1": {"(ζ, 0, 0)": {"ζ = 0": [-16, 0, 0, 0, 5, 18, 18, 57, 57, 77, 78, 83, 83, 87, 87, 98, 108, 120, 123, 127, 127, 127, 150, 197, 678, 679, 680, 680, 858, 860, 1062, 1063, 1390, 1394, 1394, 1471], "ζ = 1/4": [-28, -27, -11, 29, 30, 46, 53, 58, 61, 72, 74, 76, 81, 91, 93, 100, 104, 126, 126, 128, 129, 136, 148, 186, 679, 680, 681, 682, 859, 860, 1062, 1063, 1388, 1392, 1394, 1469], "ζ = 1/2": [-39, -33, -9, 42, 48, 57, 58, 58, 62, 69, 74, 86, 87, 91, 93, 97, 105, 126, 128, 133, 134, 146, 148, 170, 680, 680, 683, 684, 859, 860, 1062, 1063, 1386, 1390, 1395, 1466]}, "(ζ, ζ, 0)": {"ζ = 0": [-16, 0, 0, 0, 5, 18, 18, 57, 57, 77, 78, 83, 83, 87, 87, 98, 108, 120, 123, 127, 127, 127, 150, 197, 678, 679, 680, 680, 858, 860, 1062, 1063, 1390, 1394, 1394, 1471], "ζ = 1/3*": [-41, -29, -29, 52, 52, 53, 53, 59, 71, 78, 78, 85, 86, 87, 87, 104, 104, 133, 134, 134, 145, 145, 145, 150, 679, 682, 683, 683, 859, 859, 1062, 1062, 1385, 1396, 1396, 1459], "ζ = 1/2": [-39, -33, -9, 42, 48, 57, 58, 58, 62, 69, 74, 86, 87, 91, 93, 97, 105, 126, 128, 133, 134, 146, 148, 170, 680, 680, 683, 684, 859, 860, 1062, 1063, 1386, 1390, 1395, 1466]}, "(0, 0, ζ)": {"ζ = 0": [0, 0, 0, 5, 18, 18, 33, 57, 57, 77, 77, 83, 83, 87, 87, 108, 120, 123, 127, 127, 127, 127, 150, 171, 678, 678, 680, 680, 860, 861, 1062, 1063, 1390, 1390, 1394, 1394], "ζ = 1/4*": [-17, -17, -15, -15, 12, 19, 45, 64, 64, 76, 76, 84, 84, 87, 87, 97, 120, 122, 127, 127, 127, 127, 156, 169, 679, 679, 680, 680, 861, 861, 1062, 1063, 1390, 1390, 1393, 1393], "ζ = 1/2": [-25, -25, -25, -25, 18, 18, 72, 72, 72, 72, 73, 73, 86, 86, 86, 86, 121, 121, 127, 127, 127, 127, 164, 164, 679, 679, 679, 679, 861, 861, 1062, 1062, 1392, 1392, 1392, 1392]}}, "density_of_states": {"bin_width_cm-1": 100, "percent_of_modes": [36, 24, 0, 0, 0, 0, 11, 0, 6, 0, 6, 0, 0, 7, 4], "percent_imaginary": 6.7}, "mean_frequency_cm-1": null, "zero_point_energy_meV_per_atom": null, "vibrational_entropy_J_per_K_mol_atoms": null, "isochoric_heat_capacity_J_per_K_mol_atoms": null}, "ground_state": {"method": "r²SCAN", "program": "our DFT code", "energy_above_hull_meV_per_atom": 14, "magnetic_order": "none"}, "notes_on_the_results": {"notes": ["There are imaginary modes at 8 of the 8 wavevectors that were calculated. The lowest calculated mode is 39i cm⁻¹ at M. It has 51% of its kinetic energy on O and 48% on Cs, and moves the atoms mostly along c. O moves furthest. So the crystal would distort at 0 K, unless zero-point motion prevents it. Heat can make such a structure stable, which harmonic phonons can't show.", "The sums over the modes don't count as values, since they need every mode to be real. With every imaginary mode, which is 6.7% of all, taken as a real one of the same size, the sums over the zone give a mean frequency of 395 cm⁻¹, a zero-point energy of 73.5 meV per atom, and at 298 K an entropy of 35.5 and a heat capacity of 18.3 J/(K·mol of atoms). The lowest gap in the spectrum runs from 197 to 678 cm⁻¹.", "The remaining notes are on the crystal's structure and ground state.", "The crystal lies 14 meV per atom above another structure of this formula, one from the Materials Project in space group P2_1/c."]}, "run_times": {"this_property": ["Our DFT code, r²SCAN single point, 9 runs (12 atoms, 4×4×4 k-mesh): 5 to 19 s each on 4 vCPUs (AMD EPYC), summing to 2.1 min.", "Our DFT code, r²SCAN single point, 39 runs: from 9 s (24 atoms, 32 k-points) to 23 s (48 atoms, 16 k-points) on 16 vCPUs, summing to 10 min.", "Our DFT code, r²SCAN DFPT permittivity and Born charges with their ground state (12 atoms, 48 k-points, further k-points of its own for the field's response): 9 s on 16 vCPUs (AMD EPYC).", "phonopy, phonon spectrum and thermal properties from given force constants (12 atoms): 3 s on 4 vCPUs (AMD EPYC).", "phonopy, phonon density of states from given force constants (12 atoms): 2 s on 4 vCPUs (AMD EPYC).", "phonopy, phonon dispersion from given force constants (12 atoms): 2 s on 4 vCPUs (AMD EPYC).", "Together these used 3.0 vCPU-hours."]}}